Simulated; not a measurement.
{"material": "Au(111) on VB(111) (CrB structure)", "family": "metal films on borides", "design": {"metal": "Au(111)", "substrate": "VB(111)"}, "interface": "Au(111) on VB(111) (CrB structure)", "metal_structure": "fcc", "model": "A clean film on a clean face, at 0 K. It is strained to a common cell with at least six of its atoms to a layer, and never to a smaller one or a multiple of that, even where the two lattices match, so it usually meets the face at many different sites. The work of adhesion is the work to part them, or twice the metal's surface energy if that is less. The contact angle follows from it by the Young–Dupré equation.", "method": "r²SCAN+rVV10 with PAW at 450 eV, in the DFT code. The learned potential PET-MAD searched for the face's reconstruction and the film's placing, and DFT relaxed the lowest that it found, with the ceramic's lower half held and the film's outer layers rigid. There is no dipole correction. Each material's crystal and surface energy, and an insulator's band edges, were calculated once beforehand, and aren't among this design's timed runs.", "check_against_measurements": {"summary": "The work of adhesion was compared with published wetting, mostly read at second hand (Samsonov 1973, Passerone 2006 and 2007, and others). Nearly all is of liquid drops, whose works were divided by 0.78, the median ratio of the liquids' measured tensions to the calculated surface energies. On 18 pairs, changes were 1.21 J/m² off, against 1.36 for predicting none. All 18 were calculated to wet fully, though 13 were measured at over 90°, perhaps on oxidised faces. Each value is then twice the metal's surface energy, whatever the substrate. With one disputed pair, Cu on TiB₂, the method is no better than predicting no change. The height is unchecked. Those pairs are all on TiB₂, ZrB₂ and HfB₂, so the other borides are unchecked, as are films of Sb, Bi and compounds.", "properties": {"work of adhesion": {"bar": "missed, with an error in a change of 1.21 J/m² where at most 0.45 was allowed, and 55% of signs right where 80% were needed", "least_change_taken_as_resolved": "1.3 J/m²"}}}, "work_of_adhesion_J_per_m2": 2.45, "work_to_part_J_per_m2": 3.02, "work_to_part_before_sides_relax_J_per_m2": 3.15, "work_to_part_by_PET_MAD_J_per_m2": 2.45, "given_back_as_sides_relax_J_per_m2": {"film": 0.07, "ceramic": 0.06}, "contact_angle_degrees": 0, "metal_surface_energy_J_per_m2": 1.22, "ceramic_surface_energy_mean_of_both_faces_J_per_m2": 3.82, "first_layer_above_highest_ceramic_atom_angstrom": 1.88, "first_layer_to_nearest_ceramic_atom": {"Au–B": {"least_angstrom": 2.14, "mean_angstrom": 2.48, "film_atoms": 7, "film_atoms_near_the_least": 4, "near_means_within_angstrom": 0.35}, "Au–V": {"least_angstrom": 2.62, "mean_angstrom": 2.72, "film_atoms": 7, "film_atoms_near_the_least": 7, "near_means_within_angstrom": 0.35}}, "in_the_top_angstrom_of_a_cell_of_the_bare_face": "2 B and 2 V", "area_angstrom2": 52.4, "film_principal_strains": [0.0353, -0.006], "angle_as_laid_between_film_shortest_in_plane_bond_and_face_shortest_repeat_degrees": 23.5, "k_mesh": [5, 3, 1], "crystals": ["VB is indexed in Cmcm, with a = 3.025 Å, b = 7.993 Å, c = 2.954 Å, as DFT relaxed it. It started from the Crystallography Open Database's entry 2107291, which PET-MAD relaxed first."], "structure_relaxed_by_PET_MAD": {"cell_angstrom": [[-3.203, 4.091, 0.0], [-6.415, -8.181, 0.0], [0.0, 0.0, 28.99]], "elements": ["B", "B", "B", "V", "V", "V", "V", "V", "V", "B", "B", "B", "B", "B", "B", "V", "V", "V", "V", "V", "V", "B", "B", "B", "B", "B", "B", "V", "V", "V", "V", "V", "V", "B", "B", "B", "B", "B", "B", "V", "V", "V", "V", "V", "V", "B", "B", "B", "B", "B", "B", "V", "V", "V", "V", "V", "V", "B", "B", "B", "Au", "Au", "Au", "Au", "Au", "Au", "Au", "Au", "Au", "Au", "Au", "Au", "Au", "Au", "Au", "Au", "Au", "Au", "Au", "Au", "Au", "Au", "Au", "Au", "Au", "Au", "Au", "Au"], "positions_angstrom": [[-5.313, -4.562, 5.5], [-3.172, 3.619, 5.5], [-4.243, -0.472, 5.5], [-5.368, -2.404, 5.672], [-6.438, -6.495, 5.672], [-4.297, 1.686, 5.672], [-7.436, -4.029, 6.098], [-2.092, 0.062, 6.098], [-3.163, -4.029, 6.098], [-7.548, -1.814, 6.079], [-2.204, 2.276, 6.079], [-3.275, -1.814, 6.079], [-8.468, -2.63, 7.49], [-3.124, 1.46, 7.49], [-4.195, -2.63, 7.49], [-5.376, -4.514, 7.68], [-3.235, 3.667, 7.68], [-4.306, -0.424, 7.68], [-6.374, -2.068, 8.067], [-7.444, -6.159, 8.067], [-2.1, -2.068, 8.067], [-7.543, -3.944, 8.267], [-2.199, 0.146, 8.267], [-3.27, -3.944, 8.267], [-4.208, -4.767, 9.541], [-8.481, -4.767, 9.541], [-3.137, -0.676, 9.541], [-5.378, -6.646, 9.714], [-3.236, 1.535, 9.714], [-4.307, -2.555, 9.714], [-5.3, -0.104, 10.129], [-6.374, -4.201, 10.129], [-1.027, -0.108, 10.138], [-6.473, -1.99, 10.291], [-7.541, -6.083, 10.303], [-2.194, -1.99, 10.305], [-7.41, -2.808, 11.59], [-2.06, 1.279, 11.611], [-3.132, -2.806, 11.602], [-4.302, -4.689, 11.769], [-8.571, -4.696, 11.783], [-3.221, -0.604, 11.791], [-5.3, -2.246, 12.148], [-6.372, -6.337, 12.184], [-4.22, 1.844, 12.2], [-5.4, -0.032, 12.348], [-6.473, -4.125, 12.355], [-1.113, -0.041, 12.368], [-6.329, -0.862, 13.65], [-7.384, -4.951, 13.69], [-2.031, -0.886, 13.681], [-7.518, -2.726, 13.78], [-2.135, 1.32, 13.831], [-3.228, -2.753, 13.833], [-5.297, -4.351, 14.163], [-3.132, 3.789, 14.204], [-4.243, -0.329, 14.16], [-5.396, -2.19, 14.261], [-6.419, -6.272, 14.352], [-4.271, 1.871, 14.399], [-7.965, 1.658, 16.295], [-5.369, 0.439, 16.429], [-7.264, -4.15, 16.147], [-7.61, -1.306, 16.437], [-9.434, -6.099, 16.372], [-9.912, -2.934, 16.434], [-11.978, -4.822, 16.051], [-5.919, -1.124, 18.766], [-6.393, 1.82, 18.719], [-8.218, -2.898, 18.776], [-8.692, 0.078, 18.701], [-10.53, -4.637, 18.683], [-10.979, -1.674, 18.74], [-10.022, -7.578, 18.747], [-6.99, 0.22, 21.122], [-4.243, -0.949, 21.122], [-9.28, -1.533, 21.122], [-6.533, -2.702, 21.122], [-11.57, -3.286, 21.122], [-8.824, -4.455, 21.122], [-11.114, -6.208, 21.122], [-8.057, 1.584, 23.49], [-5.311, 0.415, 23.49], [-7.145, -4.26, 23.49], [-7.601, -1.338, 23.49], [-9.435, -6.013, 23.49], [-9.891, -3.091, 23.49], [-12.181, -4.844, 23.49]]}, "structure_relaxed_by_DFT": {"cell_angstrom": [[-3.203, 4.091, 0.0], [-6.415, -8.181, 0.0], [0.0, 0.0, 28.99]], "elements": ["B", "B", "B", "V", "V", "V", "V", "V", "V", "B", "B", "B", "B", "B", "B", "V", "V", "V", "V", "V", "V", "B", "B", "B", "B", "B", "B", "V", "V", "V", "V", "V", "V", "B", "B", "B", "B", "B", "B", "V", "V", "V", "V", "V", "V", "B", "B", "B", "B", "B", "B", "V", "V", "V", "V", "V", "V", "B", "B", "B", "Au", "Au", "Au", "Au", "Au", "Au", "Au", "Au", "Au", "Au", "Au", "Au", "Au", "Au", "Au", "Au", "Au", "Au", "Au", "Au", "Au", "Au", "Au", "Au", "Au", "Au", "Au", "Au"], "positions_angstrom": [[-5.313, -4.562, 5.5], [-3.172, 3.619, 5.5], [-4.243, -0.472, 5.5], [-5.368, -2.404, 5.672], [-6.438, -6.495, 5.672], [-4.297, 1.686, 5.672], [-7.436, -4.029, 6.098], [-2.092, 0.062, 6.098], [-3.163, -4.029, 6.098], [-7.548, -1.814, 6.079], [-2.204, 2.276, 6.079], [-3.275, -1.814, 6.079], [-8.468, -2.63, 7.49], [-3.124, 1.46, 7.49], [-4.195, -2.63, 7.49], [-5.376, -4.514, 7.68], [-3.235, 3.667, 7.68], [-4.306, -0.424, 7.68], [-6.374, -2.068, 8.067], [-7.444, -6.159, 8.067], [-2.1, -2.068, 8.067], [-7.543, -3.944, 8.267], [-2.199, 0.146, 8.267], [-3.27, -3.944, 8.267], [-4.208, -4.767, 9.541], [-8.481, -4.767, 9.541], [-3.137, -0.676, 9.541], [-5.378, -6.646, 9.714], [-3.236, 1.535, 9.714], [-4.307, -2.555, 9.714], [-5.297, -0.1, 10.121], [-6.372, -4.196, 10.121], [-1.025, -0.106, 10.135], [-6.473, -1.987, 10.288], [-7.543, -6.078, 10.304], [-2.192, -1.984, 10.306], [-7.406, -2.81, 11.569], [-2.061, 1.279, 11.597], [-3.13, -2.807, 11.583], [-4.305, -4.686, 11.752], [-8.573, -4.691, 11.773], [-3.224, -0.6, 11.785], [-5.301, -2.238, 12.13], [-6.366, -6.328, 12.164], [-4.228, 1.848, 12.2], [-5.405, -0.028, 12.332], [-6.474, -4.12, 12.34], [-1.118, -0.036, 12.361], [-6.343, -0.847, 13.651], [-7.386, -4.938, 13.695], [-2.041, -0.871, 13.713], [-7.515, -2.71, 13.738], [-2.139, 1.348, 13.79], [-3.239, -2.748, 13.777], [-5.291, -4.33, 14.17], [-3.127, 3.813, 14.193], [-4.247, -0.317, 14.158], [-5.41, -2.169, 14.26], [-6.416, -6.269, 14.334], [-4.284, 1.882, 14.416], [-7.985, 1.643, 16.286], [-5.364, 0.503, 16.381], [-7.273, -4.153, 16.139], [-7.541, -1.309, 16.397], [-9.454, -6.039, 16.339], [-9.88, -2.891, 16.404], [-12.044, -4.725, 16.117], [-5.9, -1.086, 18.683], [-6.383, 1.859, 18.645], [-8.201, -2.861, 18.695], [-8.692, 0.087, 18.597], [-10.513, -4.603, 18.623], [-10.981, -1.636, 18.66], [-10.016, -7.56, 18.648], [-6.987, 0.24, 20.974], [-4.24, -0.928, 20.974], [-9.277, -1.513, 20.974], [-6.531, -2.682, 20.974], [-11.568, -3.266, 20.974], [-8.821, -4.435, 20.974], [-11.111, -6.188, 20.974], [-8.055, 1.604, 23.341], [-5.308, 0.435, 23.341], [-7.142, -4.24, 23.341], [-7.598, -1.318, 23.341], [-9.432, -5.993, 23.341], [-9.889, -3.071, 23.341], [-12.179, -4.824, 23.341]]}, "work_of_adhesion_is_capped": "The calculated work to part is larger than the metal's own work of cohesion, so the work of adhesion is the latter. The work to part is the interface's, and a margin of under about 0.1 J/m² doesn't settle which would break first.", "run_times": ["search of a film's placings with PET-MAD (88 atoms): 62 s on 16 vCPUs (AMD EPYC).", "r²SCAN+rVV10 relaxation of a slab, 5 runs (28 to 88 atoms): 44 to 322 s each on 16 vCPUs (AMD EPYC)."]}